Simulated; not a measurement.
{"formula": "MgBeSe2", "space_group": "Cm", "property": "Raman spectrum", "method": {"name": "harmonic modes at Γ, from force constants, Born charges and Raman tensors by perturbation theory in r²SCAN, with Placzek's formula for a powder's areas at 532 nm and 300 K, off resonance", "program": "The DFT code, with our own scripts for the modes, their symmetries and their areas", "known_error": "In our tests on 40 insulators, half of 110 measured Raman lines were met within 1.4%, and nine in ten within 7%; the line of largest area was the one that is measured strongest in 8 of 10 crystals (whose spectra we took from memory), and no efficiency was set against a measured one."}, "notes": ["Strongest means of largest area. Widths aren't calculated, and a narrow line may stand taller.", "Only a few kinds of bond are examined in naming a mode's motion, so it may also stretch others.", "Stability away from Γ wasn't calculated.", "The remaining notes are on the crystal's structure and ground state.", "The gap in r²SCAN is typically 20 to 30% too narrow, by our tests."], "structure": {"cell": {"a": 12.912, "b": 3.875, "c": 6.926, "beta": 99.02}, "sites": [["Mg", "2a", 0, 0, 0], ["Mg", "2a", 0.241, 0, 0.7266], ["Be", "2a", 0.4894, 0, 0.4793], ["Be", "2a", 0.748, 0, 0.2476], ["Se", "2a", 0.2002, 0, 0.0782], ["Se", "2a", 0.4404, 0, 0.7742], ["Se", "2a", 0.6658, 0, 0.5121], ["Se", "2a", 0.9247, 0, 0.323]], "relaxed_in": "r²SCAN", "starting_structure": "a calculated one from the Alexandria database"}, "values": {"lines_allowed_by_symmetry": 21, "strongest_line_cm-1": 180, "strongest_line_percent_of_area": 34, "strongest_line_efficiency_1e-9_per_cm_per_sr": 86, "total_efficiency_1e-9_per_cm_per_sr": 250, "lines": [{"frequency_cm-1": 64, "symmetry": "A″", "area_percent_of_strongest": "<1", "kinetic_energy_and_motion": "Se 78%, Mg 22%"}, {"frequency_cm-1": 77, "symmetry": "A′", "area_percent_of_strongest": 2, "kinetic_energy_and_motion": "Se 82%"}, {"frequency_cm-1": 97, "symmetry": "A″", "area_percent_of_strongest": 10, "kinetic_energy_and_motion": "Se 83%"}, {"frequency_cm-1": 111, "symmetry": "A″", "area_percent_of_strongest": "<1", "kinetic_energy_and_motion": "Se 91%"}, {"frequency_cm-1": 125, "symmetry": "A′", "area_percent_of_strongest": 3, "kinetic_energy_and_motion": "Se 84%"}, {"frequency_cm-1": 133, "symmetry": "A′", "area_percent_of_strongest": 14, "kinetic_energy_and_motion": "Se 86%"}, {"frequency_cm-1": 180, "symmetry": "A′", "area_percent_of_strongest": 100, "kinetic_energy_and_motion": "Se 96%"}, {"frequency_cm-1": 183, "symmetry": "A′", "area_percent_of_strongest": 15, "kinetic_energy_and_motion": "Se 96%"}, {"frequency_cm-1": 197, "symmetry": "A′", "area_percent_of_strongest": 5, "kinetic_energy_and_motion": "Se 98%"}, {"frequency_cm-1": 278, "symmetry": "A′", "area_percent_of_strongest": 9, "kinetic_energy_and_motion": "Mg 75%, Se 24%"}, {"frequency_cm-1": 279, "symmetry": "A″", "area_percent_of_strongest": 5, "kinetic_energy_and_motion": "Mg 74%, Se 25%"}, {"frequency_cm-1": 280, "symmetry": "A″", "area_percent_of_strongest": 6, "kinetic_energy_and_motion": "Mg 75%, Se 24%"}, {"frequency_cm-1": 291, "symmetry": "A′", "area_percent_of_strongest": 4, "kinetic_energy_and_motion": "Mg 79%, Se 20%"}, {"frequency_cm-1": 312, "symmetry": "A′", "area_percent_of_strongest": 12, "kinetic_energy_and_motion": "Mg 82%, Se 18%"}, {"frequency_cm-1": 317, "symmetry": "A′", "area_percent_of_strongest": 4, "kinetic_energy_and_motion": "Mg 84%"}, {"frequency_cm-1": 367, "symmetry": "A″", "area_percent_of_strongest": 8, "kinetic_energy_and_motion": "Be 92%; stretches Be–Se"}, {"frequency_cm-1": 382, "symmetry": "A″", "area_percent_of_strongest": 37, "kinetic_energy_and_motion": "Be 91%; stretches Be–Se"}, {"frequency_cm-1": 435, "symmetry": "A′", "area_percent_of_strongest": 16, "kinetic_energy_and_motion": "Be 91%; stretches Be–Se"}, {"frequency_cm-1": 472, "symmetry": "A′", "area_percent_of_strongest": 11, "kinetic_energy_and_motion": "Be 93%; stretches Be–Se"}, {"frequency_cm-1": 488, "symmetry": "A′", "area_percent_of_strongest": 13, "kinetic_energy_and_motion": "Be 94%; stretches Be–Se"}, {"frequency_cm-1": 501, "symmetry": "A′", "area_percent_of_strongest": 22, "kinetic_energy_and_motion": "Be 97%; stretches Be–Se"}], "optical_modes_by_where_symmetry_allows_them": {"Raman and infrared": "14A′ + 7A″"}, "mean_electronic_permittivity": 4.94}, "ground_state": {"method": "r²SCAN", "program": "dft", "energy_above_hull_meV_per_atom": 60, "magnetic_order": "none"}, "notes_on_the_results": {"notes": ["In the vibration at 180 cm⁻¹, with the largest move of an atom taken as 0.1 Å, the first-order changes of length include +0.02 to +0.07 Å for Be–Se (2.23 to 2.31 Å long, and changing most at 2.26) and −0.08 to −0.02 Å for Mg–Se (2.53 to 2.58 Å long, and changing most at 2.54).", "For the three strongest lines, the sites with at least 15% of the kinetic energy are: Se3 (39%) and Se1 (35%) in the A′ line at 180 cm⁻¹; Be2 (79%) in the A″ line at 382 cm⁻¹; Be1 (61%) and Be2 (36%) in the A′ line at 501 cm⁻¹. An element's sites are numbered in the structure's order.", "Polar modes are given at their transverse frequencies, with only the Raman area that is scattered within about 15 cm⁻¹ of those. Their longitudinal and oblique waves scatter at other frequencies, up to 521 cm⁻¹, and are left out of the lines, the total and the shares."]}, "run_times": {"this_property": ["r²SCAN DFPT Γ-point phonons, permittivity and Born charges with their ground state (8 atoms, 60 k-points, further k-points of its own for the field's response): 20 s on 16 vCPUs (AMD EPYC).", "r²SCAN DFPT Raman tensors and χ⁽²⁾ with their ground state (8 atoms, 16 k-points, 432-point k-mesh for the density and further k-points of its own for the field's response): 91 s on 16 vCPUs (AMD EPYC).", "Together these used 30 vCPU-minutes."]}}